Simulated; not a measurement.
{"formula": "MgPtZn", "space_group": "Cmcm", "property": "Bader charges", "method": {"name": "r²SCAN, with Bader's analysis of the density", "program": "our DFT code", "known_error": "In our tests on over 100 crystals, our DFT code's and VASP's mean charges of an element differed by 0.01 e in the median, and by about 0.3 e at most, in perchlorates, where our DFT code's match a calculation with all the electrons."}, "notes": ["A Bader charge is not an oxidation state: in a salt it's usually smaller, and in an alloy it also counts how the atoms share the space.", "Our own script averages the atoms' charges, and gives any maximum of the density on a bond between two like atoms of a non-metal or metalloid to those atoms.", "Electrons between the atoms, as in an electride, count as an atom's unless the density has a maximum there.", "The values leave out spin–orbit coupling."], "values": {"mean_charges_e": {"Mg": 1.6, "Pt": -1.85, "Zn": 0.24}, "mean_basin_volumes_Å3": {"Mg": 6.2, "Pt": 29.2, "Zn": 14.3}}, "structure": {"cell": {"a": 4.158, "b": 9.255, "c": 5.167}, "sites": [["Mg", "4c", 0, 0.2862, 0.25], ["Pt", "4c", 0, 0.5835, 0.25], ["Zn", "4a", 0, 0, 0]], "relaxed_in": "r²SCAN", "starting_structure": "a calculated one, made by putting other elements into a structure from the Materials Project or the Crystallography Open Database and relaxing it with the learned potential PET-OMat"}, "ground_state": {"method": "r²SCAN", "program": "our DFT code", "energy_above_hull_meV_per_atom": 35, "magnetic_order": "none"}, "notes_on_the_results": {"notes": ["The remaining notes are on the crystal's structure and ground state.", "The crystal lies 35 meV per atom above another structure of this formula, one built by analogy with a form of MgCoZn, in space group Imma."]}, "run_times": {"this_property": ["Our DFT code, r²SCAN single point with Bader charges (6 atoms, 960 k-points): 22 s on 4 vCPUs (AMD EPYC)."]}}